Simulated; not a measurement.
{"formula": "Y6AmO12", "space_group": "R-3", "property": "effective masses", "method": {"name": "r²SCAN without spin–orbit coupling or phonons, as the bare bands' conductivity masses, averaged over each edge's carriers at 300 K", "program": "The DFT code and BoltzTraP2 26.3.1"}, "notes": ["A carrier's mass is the harmonic mean over directions.", "The distance to the next band is the least at one k-point, among the states within 0.1 eV of the edge.", "A density-of-states mass is that of one band with both spins which would hold as many carriers.", "The moments are held in their order, which a real crystal may have lost at 300 K. Another order, even of nearly the same energy, can halve or double a heavy mass.", "In reality an actinide's 5f bands are much changed by spin–orbit coupling and by correlation, which are left out, so the figures for any edge that is made of them are only a rough guide.", "Coordinates of k are in the reciprocal axes of the conventional cell.", "The remaining notes are on the crystal's structure and ground state.", "Nearly all the compounds of Am from which the hull is built are copies of like elements' compounds, so a missing competing phase is likelier than usual.", "A partly filled 5f shell has several states in r²SCAN, and a calculation can end in one that is up to 0.1 eV per atom above the lowest, with another gap and another ranking of the magnetic orders. In our tests against measurement, r²SCAN bound trivalent americium too weakly, by about 0.8 eV for each Am atom, and tetravalent by 0.4. So it can make americium divalent where it really isn't.", "r²SCAN puts the filled 5f levels of americium too high and the empty ones too low, so the real gap may be much wider than r²SCAN's, as it was by 1.5 to 2 eV in our tests of three dioxides.", "r²SCAN can choose the wrong magnetic order, or give one to a crystal that really has none."], "caution": "Some of these results are doubtful; see the notes after them.", "values": {"electron_mass_mₑ": 9.8, "electron_masses_by_direction_mₑ": {"in the ab plane": 9.6, "along c": 10}, "electron_density_of_states_mass_mₑ": 3.9, "effective_density_of_conduction_states_at_300_K_per_cm3": 1.9e+20, "conduction_bottom_at": "zone-boundary point k = (0, 1, 0.5)", "distance_to_the_next_conduction_band_of_its_spin_eV": 1.07, "distance_to_the_conduction_bottom_of_the_other_spin_eV": 1.55, "hole_mass_mₑ": 8.9, "hole_masses_by_direction_mₑ": {"in the ab plane": 18, "along c": 4.5}, "hole_density_of_states_mass_mₑ": 8.6, "effective_density_of_valence_states_at_300_K_per_cm3": 6.4e+20, "valence_top_at": "zone-boundary point k = (0, 1, 0.5)", "distance_to_the_next_valence_band_of_its_spin_eV": 0.0, "distance_to_the_valence_top_of_the_other_spin_eV": 0.21}, "structure": {"cell": {"a": 9.89, "c": 9.399}, "sites": [["Y", "18f", 0.0393, 0.2523, 0.642], ["Am", "3a", 0, 0, 0], ["O", "18f", 0.0312, 0.2219, 0.3992], ["O", "18f", 0.0398, 0.1968, 0.8875]], "relaxed_in": "r²SCAN", "starting_structure": "a guess, made by putting other elements into another crystal's structure, with its cell estimated from like compounds, by learned potentials and a fit to DFT's volumes"}, "ground_state": {"method": "r²SCAN", "program": "dft", "energy_above_hull_meV_per_atom": 0, "magnetic_order": "ferromagnetic", "kind_of_order_is_decided_in_this_method": false}, "notes_on_the_results": {"notes": ["Two bands of one spin meet at the valence top, to within 5 meV.", "HSE06 puts the valence top near k = (0, 0.33, 0.67), so the holes' masses may differ from these.", "The gap of these bands, 0.52 eV, is well under HSE06's, 1.91, so their edges may be other states than the real ones, or have other shapes.", "The remaining notes are on the crystal's structure and ground state.", "The ground state's moments on americium are the spins alone, without the orbital moments that spin–orbit coupling brings. The real moments on americium, and their order, may be quite different, or they may vanish.", "The magnetic order is undecided, since the lowest states are too close to rank with confidence.", "The gap depends on the order: in r²SCAN and on the same k-points, another state, with opposed spins and no net moment, has a gap that is 0.13 eV wider."], "on_the_method": {"known_error": "We have no test on magnets or on bands as narrow as its electrons' and holes', whose masses depend strongly on the functional, and whose real carriers often hop as small polarons."}}, "run_times": {"this_property": ["r²SCAN single point with band energies, 4 runs (19 atoms, 160 k-points, spin-polarised): from 49 s (bands at 46 k-points) to 2.0 min (bands at 320 k-points) on 16 vCPUs (Intel Xeon), summing to 6.5 min.", "BoltzTraP2, band interpolation and Boltzmann transport (19 atoms, 9 bands, 307 irreducible k-points): 4 s on 4 vCPUs (AMD EPYC).", "Together these used 1.7 vCPU-hours."]}}